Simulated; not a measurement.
{"formula": "Sc4SiTe", "space_group": "C2/c", "property": "orbital make-up of the electronic states", "method": {"name": "r²SCAN, with Löwdin's projections of the states", "program": "our DFT code", "known_error": "In our tests on 61 crystals, our DFT code and VASP agreed within 0.05 eV on a centre and 1 point on a share nine times in ten, but another choice of orbitals often changes a share by 10 to 60% of itself, and typically moves a centre by 0.1 eV, or by 0.3 for an early metal's d and 0.7 for a metal's p."}, "notes": ["Our DFT code projects the states on free atoms' orbitals, made orthogonal by Löwdin's method, and our own script averages over energy, so counts and shares are approximate.", "A shell's centre is the mean energy of the middle 80% of its filled states, over all its element's atoms, and its marks are the means around their 10% and 90% points. Its count includes its share of the bonds, so a formally empty shell has one too.", "Energies are from the Fermi level, and states are counted down to −17 eV. A shell may have gaps between its marks, so its centre is a mean and needn't be a level. Weight in a distant band can pull a mark far out, and the centre too.", "Densities of states are of both spins, and are converged to about 5%, except beside narrow peaks and in dips. Those at the Fermi level are averaged over about 0.1 eV, so beside a steep edge they take in its tail.", "The rest of the states lies in shells that aren't named, such as most elements' outer s, or in no orbital, as between the atoms. Most metals' empty p shells aren't projected on, so their neighbours' counts and shares take in part of that weight.", "The d shell of Sc is wide enough to take in part of the neighbours' states, so its weight in the filled states and at the Fermi level can be too high.", "These states are calculated without spin–orbit coupling, which would split Te 5p."], "caution": "The crystal's structure or ground state is in some doubt; see the notes after the results.", "values": {"filled_shells": {"Sc 3d": {"electrons_per_atom": 2.0, "centre_eV": -1.46, "lower_mark_eV": -5.2, "upper_mark_eV": -0.2}, "Si 3p": {"electrons_per_atom": 3.2, "centre_eV": -2.93, "lower_mark_eV": -5.8, "upper_mark_eV": -1.5}, "Te 5s": {"electrons_per_atom": 1.7, "centre_eV": -12.81, "lower_mark_eV": -13.1, "upper_mark_eV": -11.3}, "Te 5p": {"electrons_per_atom": 4.5, "centre_eV": -4.65, "lower_mark_eV": -5.7, "upper_mark_eV": -3.0}}, "states_at_the_fermi_level_per_eV_per_atom": 0.54, "mean_states_per_eV_per_atom_in_ranges_from_the_fermi_level": {"−1.5 to 0 eV": 0.76, "−0.3 to 0 eV": 0.75, "0 to 0.3 eV": 0.7, "0 to 1.5 eV": 0.89}, "shares_at_the_fermi_level_percent": {"Sc 3d": 82, "Si 3p": 4, "Te 5p": 2, "the rest": 13}, "states_at_the_fermi_level_per_eV_per_atom_of_its_element": {"Sc 3d": 0.66, "Si 3p": 0.11, "Te 5s": 0.01, "Te 5p": 0.056}}, "structure": {"cell": {"a": 7.956, "b": 12.421, "c": 5.651, "beta": 111.47}, "sites": [["Sc", "8f", 0.0972, 0.1851, 0.0568], ["Sc", "8f", 0.2122, 0.4095, 0.3585], ["Si", "4e", 0, 0.9989, 0.25], ["Te", "4e", 0, 0.6136, 0.25]], "relaxed_in": "r²SCAN", "starting_structure": "a calculated one from the Alexandria database"}, "ground_state": {"method": "r²SCAN", "program": "our DFT code", "energy_above_hull_meV_per_atom": 120, "magnetic_order": "antiferromagnetic"}, "notes_on_the_results": {"notes": ["Within 1.5 eV of the Fermi level the density of states, per eV and atom and averaged over about 0.1 eV, is highest (1.14) at −0.35 eV. It stays above half of that from −0.97 to −0.08 eV. Within 1.5 eV of the Fermi level it is lowest (0.34) at the lower end of that range.", "The remaining notes are on the crystal's structure and ground state.", "DFT often gives a metal weak moments that the real one lacks, so this one's may not be real."]}, "run_times": {"this_property": ["Our DFT code, r²SCAN single point with density of states (24 atoms, 105 k-points, 702-point k-mesh for the density of states, spin-polarised): 11 min on 16 vCPUs (AMD EPYC)."]}}